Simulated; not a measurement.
{"formula": "Rh2FeSn", "space_group": "I4/mmm", "property": "relaxed structure and ground state", "method": {"name": "r²SCAN0", "program": "dft", "in_general": "The crystal is relaxed with density functional theory in a plane-wave PAW code, using r²SCAN0, a hybrid of r²SCAN with a quarter of exact exchange, with spin. DFT starts from a learned potential's guess (PET-MAD or PET-OMat) where that lies near the starting structure, and from the starting structure too where the guess goes far. A few collinear magnetic orders are tried wherever a moment survives, and the relaxation keeps the starting symmetry unless such an order lowers it. All this is at 0 K, for perfectly ordered crystals, without zero-point energy, spin–orbit coupling, a Hubbard U or long-range dispersion forces. Here r²SCAN relaxes each crystal first and searches its magnetic orders. r²SCAN0 then relaxes it again on a coarser k-mesh, and its energy is corrected to the usual mesh by the change that r²SCAN shows between the two. In HSE06, where we tested it, that leaves an error of about 2 meV per atom in an insulator, and up to 20 in a metal. Where both functionals give a crystal no moments and a gap of over 0.15 eV, and r²SCAN shows that the coarser mesh displaces its structure, that is corrected in the same way.", "caveats": ["In a magnetic alloy or element, r²SCAN0 has several states of the d orbitals, and one of lower symmetry may lie below this one. In our tests in HSE06 one did in four of eight such metals, by 0.04 to 0.21 eV per atom. Opposed spins can themselves lower the symmetry and reach such a state, so the difference between the two orders may be off by as much."]}, "notes": ["In a magnetic alloy or element, r²SCAN0 has several states of the d orbitals, and one of lower symmetry may lie below this one. In our tests in HSE06 one did in four of eight such metals, by 0.04 to 0.21 eV per atom. Opposed spins can themselves lower the symmetry and reach such a state, so the difference between the two orders may be off by as much.", "r²SCAN0 began from r²SCAN's result, and ran on a coarser k-mesh. Its energy is corrected to the usual mesh by the change that r²SCAN shows between the two, which in a metal leaves it uncertain by 5 to 20 meV per atom."], "values": {"volume_Å3_per_atom": 14.72, "density_g_per_cm3": 10.72, "formation_energy_eV_per_atom": -0.735, "band_gap_eV": 0.0, "magnetic_order": "ferromagnetic", "net_spin_moment_μB_per_formula_unit": 4.36, "largest_atomic_spin_moment_μB": 3.72}, "structure": {"cell": {"a": 4.145, "c": 6.858}, "sites": [["Rh", "4d", 0, 0.5, 0.25], ["Fe", "2a", 0, 0, 0], ["Sn", "2b", 0, 0, 0.5]], "relaxed_in": "r²SCAN0", "starting_structure": "a calculated one from the Materials Project", "before_relaxation": {"space_group": "I4/mmm", "cell": {"a": 4.131, "c": 7.022}, "sites": [["Rh", "4d", 0, 0.5, 0.25], ["Fe", "2a", 0, 0, 0], ["Sn", "2b", 0, 0, 0.5]]}}, "notes_on_the_results": {"notes": ["Relaxed Rh₂FeSn: space group I4/mmm, 4 atoms in the primitive cell, 14.72 Å³ per atom, 10.72 g/cm³", "Neighbours: Rh has 4 Fe at 2.69 Å, 4 Sn at 2.69 Å and 4 Rh at 2.93 Å [cuboctahedron]. Fe has 8 Rh at 2.69 Å and 4 Sn at 2.93 Å [cuboctahedron]. Sn has 8 Rh at 2.69 Å and 4 Fe at 2.93 Å [cuboctahedron].", "Formation energy: −0.735 eV per atom, from fcc Rh (space group Fm-3m), ferromagnetic bcc Fe (space group Im-3m) and grey Sn (space group Fd-3m).", "Magnetism: ferromagnetic, with a net moment of 4.36 μB per formula unit (μ₀M = 0.862 T). The moments within atomic spheres, whose radii are about 0.4 of each atom's shortest bond and so grow with it, are Rh 0.46, Fe 3.72, Sn −0.04 μB. r²SCAN searched the magnetic orders from ten collinear starts, and its best with opposed spins was then relaxed in r²SCAN0 too. In r²SCAN0 that lies 214 meV per Fe above parallel spins, give or take 80 on these k-meshes. In r²SCAN itself, the best order with opposed spins lies 127 meV per Fe above parallel spins.", "r²SCAN had relaxed the crystal to 14.93 Å³ per atom.", "Band gap (r²SCAN0): none, so it is a metal."]}, "run_times": {"this_calculation": ["r²SCAN single point, 13 runs: from 4 s (4 atoms, 144 k-points, spin-polarised) to 25 s (8 atoms, 300 k-points, spin-polarised, light settings) on 4 vCPUs, summing to 3.1 min.", "r²SCAN single point, 6 runs (spin-polarised): from 6 s (16 atoms, 144 k-points, light settings) to 17 s (16 atoms, 392 k-points) on 16 vCPUs, summing to 67 s.", "r²SCAN relaxation, 2 runs (4 atoms, spin-polarised): 17 s (600 k-points, 5 steps) and 52 s (3,456 k-points, 4 steps) on 4 vCPUs (Intel Xeon Platinum 8488C).", "r²SCAN relaxation, 4 runs (spin-polarised): from 8 s (8 atoms, 320 k-points, 5 steps) to 20 s (16 atoms, 243 k-points, 4 steps) on 16 vCPUs, summing to 62 s.", "r²SCAN single point (4 atoms, 600 k-points, spin-polarised, light settings): 20 s on 4 vCPUs (Intel Xeon).", "r²SCAN0 single point, 4 runs (spin-polarised): from 94 s (4 atoms, 432 k-points) to 23 min (8 atoms, 216 k-points) on 16 vCPUs, summing to 40 min.", "r²SCAN0 relaxation, 2 runs (spin-polarised, 5 steps): 10 min (4 atoms, 432 k-points) and 17 min (8 atoms, 216 k-points) on 16 vCPUs.", "Together these used 19 vCPU-hours."]}}